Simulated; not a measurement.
{"formula": "Zn4SeS3", "space_group": "P-43m", "property": "a dopant's or impurity's charge states, levels and formation energy", "of": {"defect": "Cd on Zn's site"}, "series": ["Guests on Zn's site in Zn4SeS3 (P-43m)", "Cd on Zn's site in different crystals"], "results": {"r²SCAN": {"method": {"name": "r²SCAN supercell at one k-point, searched from several starting structures in PBEsol, corrected for its size, and set against HSE06's band edges, with the energies of the states that are stable or nearly so from a larger supercell of 96 atoms", "program": "VASP 6.6.1 for the supercells and the alignment of the band edges, and our DFT code for the host's permittivities, gap in HSE06 and competing phases, with our own scripts for the search, the relaxations and the size correction", "known_error": "As it's run here, against 16 measured levels of s and p elements on a site (12 in Si or Ge), this method was 0.09 eV off on average, or 7% of the gap (34% at worst), where guessing mid-gap is 31% off. That passed our mark. It gave no value for 2 more. The tests of the method as it's run here weren't blind: the calculation, and our rules for which values count, were refined after results on those cases had been seen, though nothing was fitted to them. Formation energies were checked only for 8 interstitial 3d metals in Si, and were 0.43 eV (16%) from measured ones on average, and mostly too low.", "formation_energies": "They are VASP's, all lowered by 0.02 eV, which is our DFT code's difference from it on single points at a charge of 0, each with its own elements. That is because VASP's PAW files here are lighter."}, "values": {"host_band_gap_in_HSE06_eV": 3.03, "stable_charges": [0], "further_charges_may_be_stable": true, "transition_levels": [], "formation_energy_with_fermi_level_at_valence_band_top_eV": {"0": 0.28, "-1": 4.26}, "formation_energy_with_fermi_level_in_mid_gap_eV": null, "growth_for_these_energies": {"favours_the_defect": "most", "chemical_potentials_from_elements_at_0_K_eV": {"Cd": -1.53, "Zn": -1.7}, "in_equilibrium_with": ["the phases into which the crystal would decompose, in its place", "solid CdSe from the Materials Project", "solid ZnSe from the Materials Project"]}}, "bader_charges": {"method": "Bader's partition of r²SCAN's density in our DFT code, on VASP's structures and spins, in units of e. They are usually much smaller than formal charges.", "by_the_cell's_charge": {"0": {"guest": 0.89, "atom_that_it_replaces": 0.93, "nearest_neighbours": [{"element": "Se", "count": 1, "mean_charge": -0.83, "in_the_perfect_crystal": -0.84}, {"element": "S", "count": 3, "mean_charge": -0.96, "in_the_perfect_crystal": -0.97}]}}}, "second_code": {"method": "Our DFT code repeated the stable states in r²SCAN as single points on VASP's structures and spins, with its own PAW files and its own energies of the elements. It then searched each for a lower electronic state, with the spin free and the atoms held. The structures, the band edges, any change in a larger supercell and any hydrogen-like estimate are taken from the first calculation, so those aren't checked.", "search_by_charge": {"0": "It found no state more than 0.05 eV lower."}}}, "HSE06": {"method": {"name": "HSE06 supercell at one k-point, with the atoms relaxed from where r²SCAN left them after a search in PBEsol, and corrected for its size, with r²SCAN's changes of energy in a larger supercell of 96 atoms", "program": "Our DFT code, after the semilocal runs in VASP 6.6.1, with our own scripts for the search, the relaxations and the size correction", "known_error": "As it's run here, against 18 measured levels of s and p elements on a site (13 in Si or Ge), this method was 0.08 eV off on average, or 9% of the gap (36% at worst), and mostly too high, where guessing mid-gap is 32% off. That passed our mark. The tests of the method as it's run here weren't blind: the calculation, and our rules for which values count, were refined after results on those cases had been seen, though nothing was fitted to them."}, "values": {"host_band_gap_eV": 3.03, "stable_charges": [0], "further_charges_may_be_stable": true, "transition_levels": []}}, "DD-RSH-CAM": {"method": {"name": "DD-RSH-CAM supercell at one k-point, with the atoms relaxed from where r²SCAN left them after a search in PBEsol, and corrected for its size, with r²SCAN's changes of energy in a larger supercell of 96 atoms", "program": "Our DFT code, after the semilocal runs in VASP 6.6.1, with our own scripts for the search, the relaxations and the size correction", "known_error": "As it's run here, against 16 measured levels of s and p elements on a site (13 in Si or Ge), this method was 0.10 eV off on average, or 10% of the gap (42% at worst), and mostly too high, where guessing mid-gap is 31% off. That passed our mark. It gave no value for 2 more. The tests of the method as it's run here weren't blind: the calculation, and our rules for which values count, were refined after results on those cases had been seen, though nothing was fitted to them."}, "values": {"host_band_gap_eV": 3.71, "stable_charges": [0], "further_charges_may_be_stable": true, "transition_levels": []}}}, "agreement": "The functionals r²SCAN, HSE06 and DD-RSH-CAM agree that this defect stays neutral, with no donor or acceptor level. Further charges may be stable in each. These results aren't independent: the hybrids start from r²SCAN's structures and spins, or from each other's, and try no other charge, and r²SCAN takes HSE06's band edges.", "explaining_quantities": {"about": "These are for the first supercell, and the charges that came out stable, except those whose energy is only an estimate. Each functional relaxes from the last one's structure, and stops once it's predicted to gain under 8 meV more (16 in r²SCAN, after its first step), so distances may be a few hundredths of an Å off its own minimum, or still the last one's. One k-point can split bonds that should be equal, by as much as 6% for a soft centre in a narrow gap, and so a splitting of that size doesn't show a real distortion. A guest's move off its site may be false too. Orbitals are Kohn–Sham ones at the supercell's one k-point, which misses the band edges, and count from that functional's own valence-band top with no correction for the cell's charge, so they aren't transition levels. The nearest atoms needn't all be bonded.", "host_band_edges_on_r²SCAN's_structure_with_the_mean_potentials_aligned": {"r²SCAN": {"valence_band_top_eV": 0.0, "conduction_band_bottom_eV": 2.4}, "HSE06": {"valence_band_top_eV": -0.42, "conduction_band_bottom_eV": 2.62}}, "host_static_permittivity_in_r²SCAN_principal_values": [8.8, 8.8, 8.8], "r²SCAN": {"moments_and_shares": "within VASP's atomic spheres", "nearest_atoms_of_the_replaced_atom_Å": {"S": [2.34, 2.34, 2.34], "Se": [2.42]}, "by_charge": {"0": {"no_atom_moved_in_this_functional": true, "nearest_atoms_Å": {"S": [2.5, 2.51, 2.5], "Se": [2.58]}, "guest_off_its_site_Å": 0.01, "largest_move_of_a_host_atom_Å": 0.16, "the_cell's_moment_μB": 0, "highest_filled_orbital": {"eV": -0.45, "percent_on_the_guest": 3}, "lowest_empty_orbital": {"eV": 3.74, "percent_on_the_guest": 6}}}}, "HSE06": {"moments_and_shares": "Hirshfeld's and Voronoi's, in our DFT code", "nearest_atoms_of_the_replaced_atom_Å": {"S": [2.34, 2.34, 2.34], "Se": [2.42]}, "by_charge": {"0": {"is_settled": false, "nearest_atoms_Å": {"S": [2.49, 2.49, 2.49], "Se": [2.56]}, "guest_off_its_site_Å": 0.0, "largest_move_of_a_host_atom_Å": 0.15, "the_cell's_moment_μB": 0, "highest_filled_orbital": {"eV": -0.47, "percent_on_the_guest": 3}, "lowest_empty_orbital": {"eV": 4.42, "percent_on_the_guest": 7}}}}, "DD-RSH-CAM": {"moments_and_shares": "Hirshfeld's and Voronoi's, in our DFT code", "nearest_atoms_of_the_replaced_atom_Å": {"S": [2.34, 2.34, 2.34], "Se": [2.42]}, "by_charge": {"0": {"is_settled": false, "nearest_atoms_Å": {"S": [2.48, 2.48, 2.48], "Se": [2.55]}, "guest_off_its_site_Å": 0.0, "largest_move_of_a_host_atom_Å": 0.14, "the_cell's_moment_μB": 0, "highest_filled_orbital": {"eV": -0.43, "percent_on_the_guest": 3}, "lowest_empty_orbital": {"eV": 5.07, "percent_on_the_guest": 6}}}}}, "structure": {"host": {"relaxed_in": "r²SCAN", "relaxed_by": "our DFT code", "cell": {"a": 5.459}, "sites": [["Zn", "4e", 0.2564, 0.2564, 0.2564], ["Se", "1a", 0, 0, 0], ["S", "3c", 0, 0.5, 0.5]], "starting_structure": "an ordered model of a disordered alloy, made by putting other elements into a structure from the Materials Project or the Crystallography Open Database and relaxing it with the learned potential PET-OMat"}, "defect_in_r²SCAN": {"supercell_vectors_Å": [[-5.459, -5.459, 5.459], [-5.459, 5.459, 5.459], [-5.459, 0.0, -10.918]], "the_16_nearest_atoms_from_the_guest_by_charge_Å": {"0": [["S", -1.5, 1.42, 1.41], ["S", 1.42, -1.5, 1.42], ["S", 1.41, 1.42, -1.5], ["Se", -1.49, -1.49, -1.49], ["Zn", 2.68, -0.01, 2.69], ["Zn", -0.01, 2.69, 2.68], ["Zn", 2.69, 2.69, -0.01], ["Zn", 2.68, 0.0, -2.83], ["Zn", -2.84, -0.01, 2.67], ["Zn", 2.68, -2.84, 0.0], ["Zn", 0.0, -2.84, 2.68], ["Zn", -2.84, 2.68, -0.01], ["Zn", -0.01, 2.69, -2.84], ["Zn", -2.83, -2.83, 0.0], ["Zn", -0.01, -2.83, -2.83], ["Zn", -2.83, 0.0, -2.83]]}}}, "notes": {"on all the methods": ["Charges from +2 to −1 were calculated, in a supercell of 48 atoms whose images lie 9.5 Å apart. There, at one mean-value k-point, away from Γ, VASP relaxed 26 defect structures with PBEsol, and then, with r²SCAN, the best at each charge that the defect held. A relaxation stops, often at its first step in the second functional, once it is predicted to gain under 4 meV more in the first or 8 meV in the second (16 after its first step), and that gain is counted. One that runs out of steps may have up to 50 meV left. The size correction (after Kumagai and Oba) uses a static permittivity of 8.8. Of the structures in PBEsol, 4 began from random distortions, at a charge of 0. Where PBEsol left other forms near the best there, the lowest few were relaxed in r²SCAN too. Last, one in PBEsol began from the best structure of a nearby charge. That stage found no clearly lower state that is counted.", "An electron that might trap itself beside it wasn't sought.", "Only the nearest neighbours are listed, so longer bonds may be left out.", "Every value leaves out spin–orbit coupling, which in r²SCAN narrows the host's gap by 0.05 eV (2%).", "The host was relaxed with its symmetry kept. On a coarser k-mesh that both codes took, VASP's gap with the supercell's PAW files differs from our DFT code's in HSE06 by −0.020 eV (−0.7%), and in DD-RSH-CAM by −0.018 eV (−0.5%).", "DD-RSH-CAM's share of exact exchange comes from the electronic permittivity in r²SCAN, and wasn't made self-consistent. Fitted to the screening in the random-phase approximation on r²SCAN's bands, its inverse range is 1.28 Å⁻¹.", "The search can still miss a lower structure. In 91 settled defects of a random sample, twelve further random starting structures at each charge that they held lowered the least energy at some Fermi level by over 0.1 eV in 11, in r²SCAN's first supercell. The median of those falls was 0.4 eV (17% of the gap), and the largest 1.9 eV. Counting unstable charges too, 27 of 424 states fell by over 0.1 eV. This record's values include no such further random structures.", "To scale any error here, 0.1 eV is 3.3% of this crystal's gap in HSE06. The tests and other runs of ours that the methods' notes cite mostly used earlier builds of the programs."], "on r²SCAN": ["Aligned by the mean electrostatic potential, HSE06's valence-band top lies 0.42 eV below r²SCAN's, and its conduction-band bottom 0.22 eV above r²SCAN's, whose gap is 2.40 eV with the supercell's settings. Unless it is said below, a deep level stays put while those edges move, so its depth changes by that edge's shift.", "With r²SCAN, VASP also relaxed the states that are stable or nearly so in a larger supercell, of 96 atoms whose images lie 13.4 Å apart, and corrected them likewise. That changed their energies by 0.00 eV at 0. The results include those changes, while the structures are the first cell's. Any other charge takes the change of the nearest one that was repeated. Counting from the valence-band top, the first cell alone gave no level in the gap.", "The defect is neutral at every Fermi level, with no level in the gap.", "At a charge of 0, it has 3 S at 2.50 Å and 1 Se at 2.58 Å, where Zn had 3 S at 2.34 Å and 1 Se at 2.42 Å.", "These energies put the crystal 8 meV per atom above its competing phases of other formulas, which is within the functional's error, so it is taken as level with them, which narrows the chemical potentials' range or fixes them.", "The search stops at a charge of −1, though the defect may have room for more electrons. So a level may be missing, and the formation energy too high where the Fermi level is high. Runs beyond it were made, but some didn't settle or moved atoms too far out for this cell.", "These numbers aren't settled, and are only for information. In mid-gap the formation energy came out at 0.28 eV.", "With the Fermi level at the valence-band top, the formation energy is 1.56 eV at a charge of +2. By these runs that charge is never stable, and in a larger cell the defect may not keep it.", "HSE06 often makes so wide a gap too narrow, by a few tenths of an eV or, in the widest, by over 2 eV, so levels may lie further from one edge or both than is given, and one just inside the true gap may be missed. The edges' error also passes into the formation energies of charged states, and of those with a shallow or localised carrier.", "The chemical potentials rest on energies at 0 K in r²SCAN, by our DFT code, of the elements, the host and any competing phases, each relaxed within its symmetry and searched for lower magnetic states in small cells. Those phases were picked from lists of known and predicted crystals by earlier calculations and learned potentials' estimates, so one may have been missed. Unmeasured cells that seem to be only the host with a little of the guest weren't counted.", "The formation energy depends only on the difference between the two chemical potentials, and other pairs may give the same."], "on HSE06": ["Our DFT code then relaxed the perfect cell and three of the defect's structures in HSE06, on the same lattice. The perfect cell's atoms hardly moved. The valence-band top and the gap of 3.03 eV are HSE06's by our DFT code for the crystal's own cell, whose atoms were relaxed likewise, but on a k-mesh and with its symmetry kept. That hardly changed the gap.", "At each structure's end our DFT code searched for a lower electronic state, with the net spin free. The atoms were held in that search, so it can miss a state that is lower only once they have moved. For the states that count it found none more than 0.03 eV lower.", "With r²SCAN, VASP also relaxed the states that are stable or nearly so in a larger supercell, of 96 atoms whose images lie 13.4 Å apart, and corrected them likewise. That changed their energies by 0.00 eV at 0. HSE06 wasn't run in that cell, and its energies at those charges are given the same changes. Any other charge takes the change of the nearest one that was repeated.", "The defect is neutral at every Fermi level, with no level found in the gap. No positive state was found to be stable in the gap. No negative state was found to be stable in the gap.", "Counting from the valence-band top, the study from r²SCAN's energies, in the same gap, has no level in the gap.", "At a charge of 0, it has 3 S at 2.49 Å and 1 Se at 2.56 Å, where Zn had 3 S at 2.34 Å and 1 Se at 2.42 Å.", "The defect's own relaxation in HSE06 gained 0.01 eV at +2, 0.00 eV at 0 and 0.01 eV at −1.", "The search stops at a charge of −1, though the defect may have room for more electrons. So a level may be missing where the Fermi level is high. Runs beyond it were made, but some didn't settle or moved atoms too far out for this cell.", "HSE06 often makes so wide a gap too narrow, by a few tenths of an eV or, in the widest, by over 2 eV, so levels may lie further from one edge or both than is given, and one just inside the true gap may be missed."], "on DD-RSH-CAM": ["Our DFT code then relaxed the perfect cell and three of the defect's structures in DD-RSH-CAM, on the same lattice. The perfect cell's atoms hardly moved. The valence-band top and the gap of 3.71 eV are DD-RSH-CAM's by our DFT code for the crystal's own cell, whose atoms were relaxed likewise, but on a k-mesh and with its symmetry kept. That widened the gap by 0.01 eV. DD-RSH-CAM's share of exact exchange falls from 100% at short range to 18% at long range, which is the inverse of the crystal's electronic permittivity, and is half way between at 0.4 Å.", "At each structure's end our DFT code searched for a lower electronic state, with the net spin free. The atoms were held in that search, so it can miss a state that is lower only once they have moved. For the states that count it found none more than 0.03 eV lower.", "With r²SCAN, VASP also relaxed the states that are stable or nearly so in a larger supercell, of 96 atoms whose images lie 13.4 Å apart, and corrected them likewise. That changed their energies by 0.00 eV at 0. DD-RSH-CAM wasn't run in that cell, and its energies at those charges are given the same changes. Any other charge takes the change of the nearest one that was repeated.", "The defect is neutral at every Fermi level, with no level found in the gap. No positive state was found to be stable in the gap (though the crossing (+2/0) lies only 0.26 eV inside the valence band). No negative state was found to be stable in the gap.", "Counting from the valence-band top, the study from r²SCAN's energies, in HSE06's gap of 3.0 eV, has no level in the gap.", "At a charge of 0, it has 3 S at 2.48 Å and 1 Se at 2.55 Å, where Zn had 3 S at 2.34 Å and 1 Se at 2.42 Å.", "At a charge of +2 it can rearrange, but the best such structure that was found misses being stable by 0.52 eV where it comes nearest: it has 3 S at 2.38 to 2.63 Å and 1 Se at 2.68 Å, where Zn had 3 S at 2.34 Å and 1 Se at 2.42 Å, and lies 0.7 Å off the site, and one S atom has moved 0.9 Å off its site, and one S and one Se have formed a bond of 2.26 Å.", "The defect's own relaxation in DD-RSH-CAM gained 0.03 eV at +2, 0.01 eV at 0 and 0.02 eV at −1.", "The search stops at a charge of −1, though the defect may have room for more electrons. So a level may be missing where the Fermi level is high. Runs beyond it were made, but some didn't settle or moved atoms too far out for this cell."]}, "run_times": ["HSE06 single point, with a search for lower states, in our DFT code (48 atoms): 111 s on 8 vCPUs (AMD EPYC).", "HSE06 relaxation, with a search for lower states, in our DFT code, 4 runs (48 atoms): 55 to 297 s each on 8 vCPUs (AMD EPYC, Intel Xeon).", "HSE06 band edges of the host in our DFT code (8 atoms): 5 s on 16 vCPUs (AMD EPYC).", "HSE06 relaxation of the host's own cell in our DFT code (8 atoms): 12 s on 8 vCPUs (AMD EPYC).", "HSE06 band edges of the host in our DFT code (8 atoms): 9 s on 8 vCPUs (AMD EPYC).", "DD-RSH-CAM single point, with a search for lower states, in our DFT code (48 atoms): 128 s on 8 vCPUs (AMD EPYC).", "DD-RSH-CAM relaxation, with a search for lower states, in our DFT code, 4 runs (48 atoms): 63 to 354 s each on 8 vCPUs (AMD EPYC, Intel Xeon).", "DD-RSH-CAM band edges of the host in our DFT code (8 atoms): 8 s on 16 vCPUs (AMD EPYC).", "DD-RSH-CAM relaxation of the host's own cell in our DFT code (8 atoms): 11 s on 8 vCPUs (AMD EPYC).", "DD-RSH-CAM band edges of the host in our DFT code (8 atoms): 12 s on 8 vCPUs (AMD EPYC).", "HSE06 single point of a reference in our DFT code, 2 runs (2 atoms): 15 to 17 s each on 8 vCPUs (AMD EPYC).", "r²SCAN single point, with a search for lower states, in our DFT code, 2 runs (48 atoms): 29 s each on 8 vCPUs (AMD EPYC).", "r²SCAN single point of a reference in our DFT code, 2 runs (2 atoms): 4 to 8 s each on 8 vCPUs (AMD EPYC, Intel Xeon)."]}